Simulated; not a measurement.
{"formula": "Y5Mg2Fe2", "space_group": "Cmce", "property": "magnetic ground state among collinear orders", "method": {"name": "r²SCAN", "program": "dft", "known_error": "On metals of V to Ni other than oxides and halides in our tests, it told rightly whether a magnet has a net moment or is an antiferromagnet in 82 of 96, made strong magnets' net moments 14% too large on average, and gave moments to 13 of 22 that have no magnetic order. Its competing phases and elements may have used any of our builds. Put on one zero, their energies agreed within 0.13 meV per atom in nine of ten, but about one magnetic run in fifty ended in another state."}, "notes": ["The moments are spins alone, and a site's is that within a sphere whose radius is about 0.4 of its atom's shortest bond.", "A label such as Y2 counts that element's sites, in the structure's order.", "r²SCAN puts the magnetic metals Cr, Fe and Co too low in energy beside many of their compounds, so one that has been made can seem unstable, most of all where that element is among its competing phases.", "Plain r²SCAN's moments in the antiferromagnetic metals that we tested were about right where the measured ones are large, but 1 to 2 μB too high where those are about 2 μB or less. Plain r²SCAN also gives moments, small or large, to many metals that have no magnetic order."], "caution": "Some of these results are doubtful; see the notes after them.", "structure": {"cell": {"a": 17.659, "b": 7.33, "c": 7.354}, "sites": [["Y", "4a", 0, 0, 0], ["Y", "16g", 0.1173, 0.193, 0.3094], ["Mg", "8d", 0.2335, 0, 0], ["Fe", "8f", 0, 0.1045, 0.6057]], "relaxed_in": "r²SCAN", "starting_structure": "a calculated one from the Alexandria database"}, "values": {"magnetic_order": "antiferromagnetic", "kind_of_order_is_decided_in_this_method": true, "net_moment_μB_per_formula_unit": 0.0, "site_moments_μB": {"Y2": [0.24, -0.24, 0.05, -0.05], "Fe": [2.38, -2.38, 2.33, -2.33]}, "list_of_orders": [{"order": "the ground state's order (spins opposed in none of the Fe–Fe pairs at 2.17 Å, half at 4.23 Å and half at 9.11 Å)", "energy_meV_per_magnetic_atom": -17.3}, {"order": "spins opposed in none of the Fe–Fe pairs at 2.17 Å, none at 4.23 Å and all at 9.11 Å", "energy_meV_per_magnetic_atom": -5.5}, {"order": "parallel spins", "energy_meV_per_magnetic_atom": 0}, {"order": "spins opposed in none of the Fe–Fe pairs at 2.17 Å, all at 4.23 Å and all at 9.11 Å", "energy_meV_per_magnetic_atom": 60}, {"order": "spins opposed in all of the Fe–Fe pairs at 2.17 Å, all at 4.23 Å and all at 9.11 Å", "energy_meV_per_magnetic_atom": 111}]}, "ground_state": {"method": "r²SCAN", "program": "dft", "energy_above_hull_meV_per_atom": 125}, "notes_on_the_results": {"notes": ["By their coarse meshes of k-points, the list's energies can be several meV off.", "Spins are parallel out to 2.18 Å, and opposed in half of the Fe–Fe pairs at 4.24 Å and in half at 4.25 Å. The spins form alternating (111) layers, 1.1 to 2.9 Å apart.", "This is the lowest state found from 17 collinear starts. The list's distances and energies, per Fe, are from rougher runs with fewer k-points, on the structure relaxed from parallel spins. With the two compared states relaxed and with the full k-points, this state lies 22 meV per Fe below parallel spins. The list leaves out further states, from +65 up.", "In its magnetic order, a distortion strains the crystal by up to 1.0% and shifts atoms by up to 0.03 Å, which is averaged out in the structure that is given."]}}